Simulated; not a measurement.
{"formula": "FeAl2O4", "space_group": "Fd-3m", "property": "the elastic constants, and the bulk, shear and Young's moduli", "method": {"name": "small strains, starting from the crystal as relaxed in rVV10", "program": "VASP 6.6.1", "run_in": "rVV10", "as_run": ["VASP strained the relaxed crystal, in rVV10."], "in_general": "The cell is strained slightly along each independent direction, its atoms are relaxed, and the elastic constants are read from the stresses, in the ground state's own method and magnetic order. The moduli are Hill's means for a dense polycrystal at 0 K. They say how a perfect crystal gives at first, and nothing of when it yields or breaks. Our DFT code, VASP or ABINIT gives the forces and stresses, and our own scripts fit the constants to them. Outside our DFT code they also relax the atoms, and they correct VASP's stress for its cutoff.", "caveats": ["The ground state's runs didn't search the filling of the open d or f shell, so a state of lower energy, perhaps with a gap, may have been missed."]}, "notes": ["VASP strained the relaxed crystal, in rVV10."], "structure": {"origin_choice": 2, "cell": {"a": 8.232}, "sites": [["Fe", "8a", 0.125, 0.125, 0.125], ["Al", "16d", 0.5, 0.5, 0.5], ["O", "32e", 0.2651, 0.2651, 0.2651]], "relaxed_in": "rVV10", "starting_structure": "a calculated one from the Materials Project"}, "values": {"bulk_modulus_in_GPa": null, "shear_modulus_in_GPa": null, "Young's_modulus_in_GPa": null}, "notes_on_the_results": {"notes": ["Stiffness: no result. A strained cell's calculation didn't finish."]}, "run_times": {"this_calculation": ["The learned potential PET-OMat, finite-difference Hessian to precondition DFT's relaxation, 2 runs (14 atoms): 10 to 11 s each on 4 vCPUs (Intel Xeon).", "VASP, rVV10 relaxation in a fixed cell for the elastic constants (14 atoms, 10×10×10 k-mesh, spin-polarised, 4 steps): 1.7 h on 16 vCPUs (Intel Xeon).", "VASP, rVV10 relaxation in a fixed cell for the elastic constants, unfinished (14 atoms, 10×10×10 k-mesh, spin-polarised): 6.0 h on 16 vCPUs (Intel Xeon).", "Together these used 123 vCPU-hours."]}}